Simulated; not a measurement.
{"formula": "Sc3AuAl3Si2", "space_group": "P-62m", "property": "relaxed structure and formation energy", "method": {"name": "r²SCAN", "program": "our DFT code", "known_error": "On alloys and other crystals with few anions or none in our tests, it missed measured formation enthalpies by 0.05 eV per atom and volumes by 1.5% on average. Its competing phases and elements may have used any of our builds. Put on one zero, their energies agreed within 0.13 meV per atom in nine of ten, but about one magnetic run in fifty ended in another state."}, "notes": ["A learned potential took the relaxation's first steps, and DFT finished it. No distortion of lower symmetry was looked for, except any that an order of spins or orbitals brings, so the crystal may be unstable against one.", "The values with spin–orbit coupling rest on a further run, with no atom moved. All the others leave it out. In our tests on six compounds, our DFT code and VASP differed by 0.01 eV per atom on average in the coupling's effect on the formation energy.", "The hull is built from a list of measured and predicted phases of these elements, in the same method. Most of those were relaxed by a learned potential and then loosely by DFT, which in a few left the potential's cell as it was.", "In our tests the cohesive energies of 22 transition metals missed by 0.4 eV per atom on average, and a compound carries its elements' errors in proportion.", "The states at the Fermi level are averaged over about 0.1 eV.", "The formation energy is relative to hcp Sc (ferromagnetic in r²SCAN, unlike the real metal; the moments lower that metal by about 40 meV per Sc atom), fcc Au, fcc Al and diamond Si.", "Our list of phases has no other structure of this formula, so none was compared."], "values": {"formation_energy_eV_per_atom": -0.717, "energy_above_hull_meV_per_atom": 0, "cohesive_energy_eV_per_atom": 4.67, "band_gap_eV": 0.0, "states_at_fermi_level_per_eV_per_atom": 0.55, "unenhanced_sommerfeld_coefficient_mJ_per_K2_per_mol_of_atoms": 1.3, "density_g_per_cm3": 4.97, "volume_Å3_per_atom": 17.42, "magnetic_order": "none", "formation_energy_with_spin_orbit_eV_per_atom": -0.73, "band_gap_with_spin_orbit_eV": 0.0, "states_at_fermi_level_with_spin_orbit_per_eV_per_atom": 0.54, "dimensions_of_bonding": 3, "is_polar": false, "nearest_neighbours_Å": {"Al–Si": 2.56, "Au–Al": 2.62, "Sc–Au": 2.81}, "neighbours": {"Sc": "1 Au at 2.81 Å, 4 Si at 2.85 Å, 6 Al (2 at 3.00 and 4 at 3.18 Å) and 4 Sc at 3.46 Å", "Au": "6 Al at 2.62 Å and 3 Sc at 2.81 Å", "Al": "2 Si at 2.56 Å, 2 Au at 2.62 Å, 2 Al at 2.87 Å and 6 Sc (2 at 3.00 and 4 at 3.18 Å)", "Si": "3 Al at 2.56 Å and 6 Sc at 2.85 Å"}, "shortest_distances_of_other_pairs_Å": {"Si–Si": 3.85}, "lowest_mixture_of_other_formulas": [{"formula": "ScSi", "space_group": "Cmcm", "share_of_atoms": 0.444, "formation_energy_eV_per_atom": -0.87, "structure_is_from": "the Materials Project"}, {"formula": "ScAl3", "space_group": "Pm-3m", "share_of_atoms": 0.222, "formation_energy_eV_per_atom": -0.481, "structure_is_from": "the Materials Project"}, {"formula": "AuAl2", "space_group": "Fm-3m", "share_of_atoms": 0.167, "formation_energy_eV_per_atom": -0.483, "structure_is_from": "the Materials Project"}, {"formula": "ScAuAl", "space_group": "P-62c", "share_of_atoms": 0.167, "formation_energy_eV_per_atom": -0.824, "structure_is_from": "the Materials Project"}], "energy_above_that_mixture_meV_per_atom": -6}, "structure": {"cell": {"a": 6.674, "c": 4.065}, "sites": [["Sc", "3f", 0.4205, 0, 0], ["Au", "1a", 0, 0, 0], ["Al", "3g", 0.7518, 0, 0.5], ["Si", "2d", "1/3", "2/3", 0.5]], "relaxed_in": "r²SCAN", "before_relaxation": {"source": "a calculated one from the Alexandria database", "space_group": "P-62m", "cell": {"a": 6.706, "c": 4.068}, "sites": [["Sc", "3f", 0.4215, 0, 0], ["Au", "1a", 0, 0, 0], ["Al", "3g", 0.7504, 0, 0.5], ["Si", "2d", "1/3", "2/3", 0.5]]}}, "notes_on_the_results": {"notes": ["The relaxed crystal is itself among the listed phases, one from Alexandria.", "No lower state came from starting with parallel or opposed spins."]}, "run_times": {"relaxation_and_ground_state": ["The learned potential PET-MAD, first guess at the structure, which DFT may not use (9 atoms): 10 s on 4 vCPUs (AMD EPYC).", "Our DFT code, r²SCAN single point, 11 runs: from 7 s (9 atoms, 324 k-points, light settings) to 24 s (18 atoms, 135 k-points, spin-polarised, light settings) on 4 vCPUs (AMD EPYC), summing to 2.4 min.", "Our DFT code, r²SCAN single point, 3 runs (18 atoms, spin-polarised, light settings): from 17 s (180 k-points) to 23 s (162 k-points) on 16 vCPUs (AMD EPYC), summing to 58 s.", "Our DFT code, r²SCAN relaxation (9 atoms, 324 k-points, 5 steps): 15 s on 4 vCPUs (AMD EPYC).", "Our DFT code, r²SCAN single point with band energies (9 atoms, 360 k-points, bands at 134 k-points): 19 s on 4 vCPUs (AMD EPYC).", "Our DFT code, r²SCAN single point with density of states (9 atoms, 175 k-points, 1,400-point k-mesh for the density of states): 14 s on 4 vCPUs (AMD EPYC).", "Our DFT code, r²SCAN+SOC single point with density of states (9 atoms, 175 k-points, 1,400-point k-mesh for the density of states): 18 s on 16 vCPUs (AMD EPYC).", "Together these used 34 vCPU-minutes."]}}